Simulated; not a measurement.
{"formula": "YAlO3", "space_group": "P6_3/mmc", "property": "relaxed structure and ground state", "method": {"name": "revPBE+D3", "program": "dft", "in_general": "The crystal is relaxed with density functional theory in a plane-wave PAW code, using revPBE+D3, with spin. That is revPBE, a GGA functional, with the D3(BJ) correction for dispersion forces. DFT starts from a learned potential's guess (PET-MAD or PET-OMat) where that lies near the starting structure, and from the starting structure too where the guess goes far. A few collinear magnetic orders are tried wherever a moment survives, and the relaxation keeps the starting symmetry unless such an order lowers it. All this is at 0 K, for perfectly ordered crystals, without zero-point energy, spin–orbit coupling or a Hubbard U.", "caveats": ["This hexagonal YAlO₃ follows an early report. A later study finds that compound to hold carbonate."]}, "structure": {"cell": {"a": 3.448, "c": 11.448}, "sites": [["Y", "2a", 0, 0, 0], ["Al", "2c", "1/3", "2/3", 0.25], ["O", "2b", 0, 0, 0.25], ["O", "4f", "1/3", "2/3", 0.0914]], "relaxed_in": "revPBE+D3", "starting_structure": "a calculated one from the Materials Project", "before_relaxation": {"space_group": "P6_3/mmc", "cell": {"a": 3.489, "c": 11.484}, "sites": [["Y", "2a", 0, 0, 0], ["Al", "2c", "1/3", "2/3", 0.25], ["O", "2b", 0, 0, 0.25], ["O", "4f", "1/3", "2/3", 0.0917]]}}, "values": {"volume_Å3_per_atom": 11.79, "density_g_per_cm3": 4.62, "formation_energy_eV_per_atom": -3.22, "band_gap_eV": 3.79, "least_direct_gap_eV": 4.11, "magnetic_order": "none"}, "notes_on_the_results": {"notes": ["Relaxed YAlO₃: space group P6_3/mmc, 10 atoms in the primitive cell, 11.79 Å³ per atom, 4.62 g/cm³", "Neighbours: Y has 8 O (6 at 2.25 and 2 at 2.86 Å). Al has 5 O (2 at 1.82 and 3 at 1.99 Å) [AlO₅ trigonal bipyramid]. O1 has 3 Al at 1.99 Å and 2 Y at 2.86 Å. O2 has 1 Al at 1.82 Å and 3 Y at 2.25 Å. The shortest Y–Y distance is 3.45 Å, Al–Al 3.45 Å and Y–Al 3.49 Å.", "Formation energy: −3.220 eV per atom, from hcp Y (space group P6_3/mmc), fcc Al (space group Fm-3m) and O₂ molecules.", "Magnetism: no moments survive from a start with parallel spins.", "Band gap (revPBE+D3): 3.79 eV, indirect, from K to Γ. The least direct gap is 4.11 eV, at Γ."]}, "run_times": {"this_calculation": ["The learned potential PET-MAD, first guess at the structure, which DFT may not use (10 atoms): 9 s on 4 vCPUs (Intel Xeon).", "revPBE+D3 single point, 2 runs (10 atoms): 5 s (484 k-points) and 12 s (98 k-points, spin-polarised) on 4 vCPUs.", "revPBE+D3 relaxation (10 atoms, 98 k-points, 6 steps): 11 s on 4 vCPUs (Intel Xeon).", "revPBE+D3 single point with band energies, 2 runs (10 atoms, 98 k-points): 5 s (bands at 6 k-points) and 16 s (bands at 58 k-points) on 4 vCPUs.", "s-dftd3, D3 dispersion energies at several volumes (10 atoms): 1 s on 4 vCPUs (Intel Xeon).", "Together these used 3.9 vCPU-minutes."]}}